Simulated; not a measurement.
{"formula": "Ca3H5Cl", "space_group": "Cmcm", "property": "Bader charges", "method": {"name": "r²SCAN, with Bader's analysis of the density", "program": "our DFT code", "known_error": "In our tests on over 100 crystals, our DFT code's and VASP's mean charges of an element differed by 0.01 e in the median, and by about 0.3 e at most, in perchlorates, where our DFT code's match a calculation with all the electrons."}, "notes": ["A Bader charge is not an oxidation state: in a salt it's usually smaller, and in an alloy it also counts how the atoms share the space.", "Our own script averages the atoms' charges, and gives any maximum of the density on a bond between two like atoms of a non-metal or metalloid to those atoms.", "The remaining notes are on the crystal's structure and ground state.", "The gap in r²SCAN is typically 20 to 30% too narrow, by our tests."], "structure": {"cell": {"a": 3.733, "b": 12.44, "c": 10.644}, "sites": [["Ca", "4c", 0, 0.0805, 0.25], ["Ca", "8f", 0, 0.3758, 0.0427], ["H", "4a", 0, 0, 0], ["H", "8f", 0, 0.1933, 0.0694], ["H", "8f", 0, 0.4574, 0.64], ["Cl", "4c", 0, 0.8469, 0.25]], "relaxed_in": "r²SCAN", "starting_structure": "a calculated one from the Alexandria database"}, "values": {"mean_charges_e": {"Ca": 1.5, "H": -0.73, "Cl": -0.85}, "mean_basin_volumes_Å3": {"Ca": 13.3, "H": 10.9, "Cl": 29.1}}, "ground_state": {"method": "r²SCAN", "program": "our DFT code", "energy_above_hull_meV_per_atom": 26, "magnetic_order": "none"}, "run_times": {"this_property": ["Our DFT code, r²SCAN single point with Bader charges (18 atoms, 180 k-points): 32 s on 4 vCPUs (Intel Xeon)."]}}